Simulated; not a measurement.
{"formula": "Li2MnO2", "space_group": "P-3m1", "property": "infrared spectrum", "method": {"name": "r²SCAN+U (U = 1.7 eV on Mn), from the harmonic vibrations at Γ and the Born charges, with those charges from Berry phases, and with the electronic permittivity in HSE06", "program": "dft", "known_error": "In our tests of r²SCAN on 200 measured infrared and Raman lines of 41 crystals, half of the frequencies were within 1.6% and nine in ten within 7%, soft ones worst, but no intensity was compared with a measurement; none of those tests was on a magnet."}, "notes": ["In our tests HSE06's electronic permittivity was 5% below the measured one in MnO, and 7 to 25% below PBEsol+U's in four oxides.", "By symmetry, the optical modes are 2A1g + 2Eg, seen in Raman spectra alone; and 2A2u + 2Eu, seen in infrared spectra alone.", "Only a few kinds of bond are examined in naming a mode's motion, so it may also stretch others.", "The magnetic order has less symmetry than the atoms, and the modes are averaged over its domains, so any splitting that it causes is left out.", "The lines are at their harmonic, transverse frequencies. Stability away from Γ wasn't calculated. Intensities are areas, averaged over directions and for a mole of the formula as it's written. A relative one has the largest as 100, and is null where symmetry forbids the line. Brackets give the direction of the field that is absorbed. Only the main shares of the kinetic energy are given.", "The remaining notes are on the crystal's structure and ground state.", "A non-collinear magnetic order, of which none was calculated, may be lower.", "In our tests on oxides of divalent Mn or Ni, the gap in r²SCAN with a U was mostly too narrow, by up to 1.8 eV.", "r²SCAN+U can choose the wrong magnetic order, or give one to a crystal that really has none."], "caution": "The crystal's structure or ground state is in some doubt; see the notes after the results.", "values": {"infrared_active_lines": 4, "strongest_line_cm-1": 475, "its_intensity_km_per_mol": 1253, "total_intensity_km_per_mol": 2664, "highest_polar_longitudinal_frequency_cm-1": 689, "lines": [{"frequency_cm-1": 193, "symmetry": "Eu (⊥ c)", "relative_intensity": 39, "raman_active": false, "kinetic_energy": "Mn 45%, O 40%"}, {"frequency_cm-1": 271, "symmetry": "Eg", "relative_intensity": null, "raman_active": true, "kinetic_energy": "O 89%"}, {"frequency_cm-1": 306, "symmetry": "A2u (∥ c)", "relative_intensity": 47, "raman_active": false, "kinetic_energy": "O 66%, Mn 33%"}, {"frequency_cm-1": 447, "symmetry": "A1g", "relative_intensity": null, "raman_active": true, "kinetic_energy": "O 71%, Li 29%", "motion": "stretches Li–O"}, {"frequency_cm-1": 475, "symmetry": "Eu (⊥ c)", "relative_intensity": 100, "raman_active": false, "kinetic_energy": "Li 71%, O 28%", "motion": "stretches Li–O"}, {"frequency_cm-1": 499, "symmetry": "A2u (∥ c)", "relative_intensity": 27, "raman_active": false, "kinetic_energy": "Li 86%", "motion": "stretches Li–O"}, {"frequency_cm-1": 521, "symmetry": "Eg", "relative_intensity": null, "raman_active": true, "kinetic_energy": "Li 89%", "motion": "stretches Li–O"}, {"frequency_cm-1": 587, "symmetry": "A1g", "relative_intensity": null, "raman_active": true, "kinetic_energy": "Li 71%, O 29%"}]}, "structure": {"cell": {"a": 3.169, "c": 5.268}, "sites": [["Li", "2d", "1/3", "2/3", 0.3703], ["Mn", "1a", 0, 0, 0], ["O", "2d", "1/3", "2/3", 0.7519]], "relaxed_in": "r²SCAN+U (U = 1.7 eV on Mn)", "starting_structure": "a measured one from the Crystallography Open Database"}, "ground_state": {"method": "r²SCAN+U", "program": "dft", "energy_above_hull_meV_per_atom": 6, "magnetic_order": "antiferromagnetic"}, "notes_on_the_results": {"notes": ["The Born charges, as means over directions and each element's atoms, are 0.98 for Li, 2.19 for Mn and −2.08 for O.", "The remaining notes are on the crystal's structure and ground state.", "In its magnetic order, a distortion shifts atoms by up to 0.02 Å, which is averaged out in the structure that is given."]}, "run_times": {"this_property": ["r²SCAN+U finite-difference Γ-point phonons with their ground state (20 atoms, 50 k-points, spin-polarised): 50 s on 16 vCPUs (AMD EPYC).", "r²SCAN+U single point with Berry-phase polarisation, 16 runs (20 atoms, 80 k-points, spin-polarised): 6 to 15 s each on 16 vCPUs (AMD EPYC), summing to 3.5 min.", "HSE06 single point (20 atoms, 18 k-points, spin-polarised): 18 s on 16 vCPUs (AMD EPYC).", "HSE06 DFPT permittivity and Born charges with their ground state (20 atoms, 18 k-points, further k-points of its own for the field's response, spin-polarised): 2.9 min on 16 vCPUs (AMD EPYC).", "Together these used 2.0 vCPU-hours."]}}